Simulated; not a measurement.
{"formula": "SmRhSi3", "space_group": "I4mm", "property": "surface energy and work function", "of": {"face": "(1 0 1)", "terminations": ["half a plane of Sm, with Si at 0.91 Å beneath it as cut", "half a plane of Sm, with Si at 1.02 Å beneath it as cut"]}, "method": {"name": "r²SCAN on a slab", "program": "our DFT code", "known_error": "In our r²SCAN tests, work functions were 0.2 eV too low on average and up to 0.7 (37 faces of 16 crystals), and five elements' mean surface energies within 21% of measurement; compounds' are untested."}, "notes": ["The surface stress is rough: in our test on one face of a metal, it went from 0.8 to 1.9 N/m with the mesh and the thickness.", "The cut leaves half of one plane on each side, and a face that ends in a whole plane can have very different values.", "The cut breaks 26.9 Sm–Si (3.08 to 3.33 Å), 11.2 Sm–Rh (3.33 to 3.38 Å), 4.5 Rh–Si (2.36 Å) and 4.5 Si–Si (2.56 Å) bonds per nm², for the two new faces together.", "The slab's two sides differ, so its energy and stress are their means, and any pair of numbers is in the order of the terminations.", "The slab is bare and stoichiometric. A learned potential (PET-OMat) chose its cut and starting positions, from which r²SCAN relaxed it, with its middle held. A reconstruction may have been missed, and no other thickness was tried.", "The remaining notes are on the crystal's structure and ground state.", "Sm is calculated as trivalent, with its 4f electrons held in the core, so their moment and levels are left out. Its PAW file is pslibrary's, regenerated with an added f projector that was set by agreement with VASP."], "structure": {"cell": {"a": 4.197, "c": 9.775}, "sites": [["Sm", "2a", 0, 0, 0], ["Rh", "2a", 0, 0, 0.3454], ["Si", "2a", 0, 0, 0.5849], ["Si", "4b", 0, 0.5, 0.2357]], "relaxed_in": "r²SCAN", "starting_structure": "a calculated one from the Materials Project", "slab": {"atoms": 40, "thickness_A": 15.4, "surface_cell": {"a": 5.72, "b": 8.24, "gamma": 108.7}}}, "values": {"mean_surface_energy_J_per_m2": 1.41, "work_function_eV": [3.18, 3.02], "mean_tensile_surface_stress_averaged_over_directions_N_per_m": 1.6, "outer_atoms_move_out_from_slab_middle_A": [{"Sm": -0.32}, {"Sm": -0.41}]}, "ground_state": {"method": "r²SCAN", "program": "our DFT code", "energy_above_hull_meV_per_atom": 0, "magnetic_order_without_4f_moments": "none"}, "notes_on_the_results": {"notes": ["Another cut of this face gives 1.42 J/m², as the mean of its two sides."]}, "run_times": {"this_property": ["The learned potential PET-OMat, first guess at the structure, which DFT may not use (5 atoms): 9 s on 4 vCPUs (AMD EPYC).", "The learned potential PET-OMat, screening and relaxations of candidate slabs, 3 runs (at most 112 atoms): from 37 s (1 face) to 3.8 min (12 faces) on 16 vCPUs (AMD EPYC), summing to 5.3 min.", "Our DFT code, r²SCAN relaxation in a fixed cell, 4 runs (cell with vacuum): from 10 s (15 atoms, 81 k-points, 5 steps) to 74 s (40 atoms, 35 k-points, 5 steps) on 16 vCPUs, summing to 2.3 min.", "Our DFT code, r²SCAN single point, 5 runs: from 24 s (30 atoms, 78 k-points, cell with vacuum) to 88 s (40 atoms, 70 k-points, cell with vacuum) on 16 vCPUs, summing to 3.3 min.", "Our DFT code, r²SCAN single point, 3 runs: from 66 s (15 atoms, 169 k-points, cell with vacuum) to 1.7 min (5 atoms, 2,873 k-points) on 4 vCPUs (Intel Xeon), summing to 4.3 min.", "Together these used 3.2 vCPU-hours.", "These runs were for 4 cuts of its faces together."]}}